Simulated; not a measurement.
{"formula": "La3Pt5Zn6", "space_group": "Pmmn", "property": "relaxed structure and formation energy", "method": {"name": "r²SCAN", "program": "our DFT code", "known_error": "On alloys and other crystals with few anions or none in our tests, it missed measured formation enthalpies by 0.05 eV per atom and volumes by 1.5% on average. Its competing phases and elements may have used any of our builds. Put on one zero, their energies agreed within 0.13 meV per atom in nine of ten, but about one magnetic run in fifty ended in another state."}, "notes": ["A learned potential took the relaxation's first steps, and DFT finished it. No distortion of lower symmetry was looked for, except any that an order of spins or orbitals brings, so the crystal may be unstable against one.", "The values with spin–orbit coupling rest on a further run, with no atom moved. All the others leave it out. In our tests on six compounds, our DFT code and VASP differed by 0.01 eV per atom on average in the coupling's effect on the formation energy.", "The hull is built from a list of measured and predicted phases of these elements, in the same method. Most of those were relaxed by a learned potential and then loosely by DFT, which in a few left the potential's cell as it was.", "In our tests the cohesive energies of 22 transition metals missed by 0.4 eV per atom on average, and a compound carries its elements' errors in proportion.", "The states at the Fermi level are averaged over about 0.1 eV.", "A label such as La1 counts that element's sites, in the structure's order.", "The formation energy is relative to double hcp La, fcc Pt and hcp Zn.", "Our list of phases has no other structure of this formula, so none was compared."], "structure": {"origin_choice": 2, "cell": {"a": 4.284, "b": 12.913, "c": 9.652}, "sites": [["La", "2a", 0.25, 0.25, 0.2348], ["La", "4e", 0.25, 0.56, 0.2506], ["Pt", "2a", 0.25, 0.25, 0.6993], ["Pt", "4e", 0.25, 0.1378, 0.9562], ["Pt", "4e", 0.25, 0.5901, 0.638], ["Zn", "2b", 0.25, 0.75, 0.0484], ["Zn", "2b", 0.25, 0.75, 0.4735], ["Zn", "4e", 0.25, 0.1029, 0.5145], ["Zn", "4e", 0.25, 0.5663, 0.9165]], "relaxed_in": "r²SCAN", "before_relaxation": {"source": "a calculated one from the Alexandria database", "space_group": "Pmmn", "origin_choice": 2, "cell": {"a": 4.318, "b": 13.035, "c": 9.695}, "sites": [["La", "2a", 0.25, 0.25, 0.2346], ["La", "4e", 0.25, 0.5598, 0.2513], ["Pt", "2a", 0.25, 0.25, 0.7008], ["Pt", "4e", 0.25, 0.1374, 0.955], ["Pt", "4e", 0.25, 0.5901, 0.64], ["Zn", "2b", 0.25, 0.75, 0.0503], ["Zn", "2b", 0.25, 0.75, 0.4747], ["Zn", "4e", 0.25, 0.1024, 0.5144], ["Zn", "4e", 0.25, 0.5665, 0.9156]]}}, "values": {"formation_energy_eV_per_atom": -0.863, "energy_above_hull_meV_per_atom": 21, "cohesive_energy_eV_per_atom": 4.36, "band_gap_eV": 0.0, "states_at_fermi_level_per_eV_per_atom": 0.54, "unenhanced_sommerfeld_coefficient_mJ_per_K2_per_mol_of_atoms": 1.27, "density_g_per_cm3": 11.1, "volume_Å3_per_atom": 19.07, "magnetic_order": "none", "formation_energy_with_spin_orbit_eV_per_atom": -0.842, "band_gap_with_spin_orbit_eV": 0.0, "states_at_fermi_level_with_spin_orbit_per_eV_per_atom": 0.52, "dimensions_of_bonding": 3, "is_polar": false, "nearest_neighbours_Å": {"Pt–Zn": 2.59, "La–Pt": 3.05}, "neighbours": {"La1": "6 Pt (2 at 3.05 and 4 at 3.22 Å), 10 Zn at 3.30 to 3.54 Å and 2 La at 4.01 Å", "La2": "6 Pt (2 at 3.08, 2 at 3.10 and 2 at 3.29 Å), 8 Zn at 3.14 to 3.30 Å and 1 La at 4.01 Å [2 more Pt at 3.76 to 3.82 Å]", "Pt1": "6 Zn (2 at 2.61, 2 at 2.71 and 2 at 3.24 Å), 2 Pt at 2.87 Å and 4 La at 3.29 Å [distorted cuboctahedron]", "Pt2": "5 Zn (2 at 2.59, 2 at 2.64 and 1 at 2.66 Å), 2 Pt at 2.87 and 2.90 Å and 3 La (1 at 3.05 and 2 at 3.10 Å)", "Pt3": "5 Zn (3 at 2.60, 1 at 2.71 and 1 at 2.76 Å) and 4 La (2 at 3.08 and 2 at 3.22 Å)", "Zn1": "6 Pt (4 at 2.59 and 2 at 3.24 Å), 2 Zn at 2.69 Å and 4 La (2 at 3.14 and 2 at 3.47 Å)", "Zn2": "4 Pt (2 at 2.60 and 2 at 2.71 Å), 4 Zn at 2.87 Å and 4 La (2 at 3.26 and 2 at 3.54 Å) [distorted cuboctahedron]", "Zn3": "4 Pt (2 at 2.60, 1 at 2.61 and 1 at 2.76 Å), 2 Zn at 2.87 Å and 4 La (2 at 3.17 and 2 at 3.30 Å)", "Zn4": "4 Pt (2 at 2.64, 1 at 2.66 and 1 at 2.71 Å), 3 Zn (1 at 2.69 and 2 at 3.18 Å) and 5 La (2 at 3.14, 1 at 3.23 and 2 at 3.51 Å)"}, "lowest_mixture_of_other_formulas": [{"formula": "La3Pt4Zn4", "space_group": "Immm", "share_of_atoms": 0.393, "formation_energy_eV_per_atom": -0.963, "structure_is_from": "the Materials Project"}, {"formula": "LaPt2Zn2", "space_group": "I4/mmm", "share_of_atoms": 0.357, "formation_energy_eV_per_atom": -0.898, "structure_is_from": "OQMD"}, {"formula": "LaPt2Zn4", "space_group": "P4_2/mnm", "share_of_atoms": 0.25, "formation_energy_eV_per_atom": -0.74, "structure_is_from": "Alexandria"}], "energy_above_that_mixture_meV_per_atom": 21}, "notes_on_the_results": {"notes": ["No lower state came from starting with parallel or opposed spins."]}, "run_times": {"relaxation_and_ground_state": ["The learned potential PET-MAD, first guess at the structure, which DFT may not use (28 atoms): 12 s on 4 vCPUs (AMD EPYC).", "Our DFT code, r²SCAN single point (28 atoms, 20 k-points, spin-polarised): 62 s on 4 vCPUs (Intel Xeon).", "Our DFT code, r²SCAN single point, 11 runs: from 14 s (28 atoms, 72 k-points, light settings) to 97 s (56 atoms, 36 k-points, spin-polarised, light settings) on 16 vCPUs (Intel Xeon), summing to 7.6 min.", "Our DFT code, r²SCAN relaxation (28 atoms, 72 k-points, 5 steps): 31 s on 16 vCPUs (Intel Xeon).", "Our DFT code, r²SCAN single point with band energies (28 atoms, 84 k-points, bands at 102 k-points): 42 s on 16 vCPUs (Intel Xeon).", "Our DFT code, r²SCAN single point with density of states (28 atoms, 63 k-points, 504-point k-mesh for the density of states): 41 s on 16 vCPUs (Intel Xeon).", "Our DFT code, r²SCAN+SOC single point with density of states (28 atoms, 63 k-points, 504-point k-mesh for the density of states): 3.7 min on 16 vCPUs (Intel Xeon).", "Together these used 3.6 vCPU-hours."]}}